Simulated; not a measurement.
{"material": "amorphous SiO₂/largely crystalline HfO₂ with an oxide layer of 50% Ho and 50% Tl", "family": "dipole layers between amorphous silica and largely crystalline hafnia", "design": {"dopant": "Ho", "codopant": "Tl", "share": 50}, "added_cations_1e14_per_cm2": {"Ho": 3.63, "Tl": 3.63}, "method": "Learned potentials made this structure. NEP89 quenched the two films, and PET-MAD relaxed them, and then, with every mass set to 25 u, melted the middle of the stack at 5000 K, held it at 3200 K for 4.5 ps, cooled it to 1400 K in 9 ps and then to 100 K, and relaxed it. r²SCAN in our DFT code at 500 eV (PAW, Γ point, dipole correction) then relaxed it for up to 12 steps, towards 0.12 eV/Å. Atoms tagged 0 stayed where the potentials put them, and those tagged 2 moved as one body. The undoped stacks' and crystalline oxides' values were calculated beforehand in our DFT code, with the same PAW files. A threshold shift is the vacuum step of a blank, which is the same stack with a layer of HfO₂, less this stack's. The learned potential is poor for open 4f shells, so it melted Y in place of Ho, and only the DFT relaxation tells the two apart. There Ho is trivalent, with its 4f electrons held in the core, so their levels are left out of the gap.", "check_against_measurements": "This method missed its check: for six elements, differences between mean shifts were 0.32 V off, where 0.25 was allowed and predicting no change gives 0.44. That supports a large change's direction, and not its size. The other quantities are unchecked. No measured shift was compared for Ho. No measured shift was compared for Tl.", "limits": "There is no silicon channel, gate metal or fixed charge, and the layer was put at the interface by hand. The potentials have no explicit long-range electrostatics. PET-MAD's energies favour large dipoles more than r²SCAN's do, so it probably exaggerates differences between layers. The slab's free faces can set its gap. The melt's height is fixed by an assumed volume for each oxide, which the added thickness mostly repeats.", "note": "This is one small glass. Its step scatters from glass to glass by 0.6 to 1.2 V, depending on the layer, so only the mean of many is a prediction. A state's shares are as our DFT code divides it among the atoms, and another division would give other shares.", "caution": "Some of these results are doubtful; see the notes after them.", "zero_of_the_shifts": "The blank only adds HfO₂ to HfO₂, which should shift nothing, yet its vacuum step lies 0.26 ± 0.05 V from that of the stack with no layer, for an unknown cause. So the zero of these shifts is unsure by about that much, and those from the blank were mostly more negative than the measured ones.", "threshold_shift_of_all_cells_V": {"mean": -0.807, "standard_error": 0.076, "cells": 126, "mean_from_the_stack_with_no_layer": -0.536}, "r2SCAN": {"vacuum_step_hafnia_less_silica_eV": -1.209, "slab_gap_eV": 3.917, "highest_filled_state_shares": {"O": 0.95, "Si": 0.03, "Hf": 0.01, "Ho": 0.01, "Tl": 0.01}, "lowest_empty_state_shares": {"O": 0.43, "Si": 0.01, "Hf": 0.25, "Ho": 0.06, "Tl": 0.24}, "threshold_shift_V": -0.436, "largest_force_left_eV_per_angstrom": 0.078, "dopants": {"Ho": {"effective_coordination_number": 5.04, "oxygen_bond_angstrom": 2.235, "share_of_its_oxygens_on_Si": 0.55, "share_of_its_oxygens_on_Hf": 0.6}, "Tl": {"effective_coordination_number": 3.65, "oxygen_bond_angstrom": 2.681, "share_of_its_oxygens_on_Si": 0.59, "share_of_its_oxygens_on_Hf": 0.41}}, "Si_O_Si_bridges": 41, "oxygens_on_one_Si": 14, "O_O_bonds": 0}, "structure_from_the_learned_potentials": {"cell_angstrom": [10.5, 10.5, 29.0], "elements": "O O O O O O Si Si Si O O O Si O Si Si Si Si O O O O O Si O O O Si O O Si O O O Si O O O Si O O Si O O O O O Si Si O Si O O O O O Si O O Si O Si O Si Si Si O O Si O O O O Hf Hf O Hf Hf O O Hf O O O Hf O O O O O O O Hf O Hf O O O O O Hf Hf O O O Hf Hf Hf O Hf O Hf O O O Hf O Hf O O O O O Hf O O O O O Hf O O Hf O Hf O O O Hf O O Hf Hf O Ho O O Tl O O Tl O O O Ho Ho Tl O Ho Tl", "tags": "1100110000001101000110000111010110110110110000010000101110000101010101111222211212222121212221212122212221121111211212122121111222121111111122121111111111111111", "positions_angstrom": [[4.76, 4.283, 12.199], [2.006, 3.82, 12.321], [2.245, 6.961, 5.904], [9.739, 0.756, 5.117], [1.902, 1.067, 11.189], [6.051, 10.136, 10.526], [4.377, 3.445, 6.685], [8.325, 4.834, 6.466], [2.793, 5.748, 6.832], [3.972, 4.904, 6.053], [1.731, 2.239, 8.755], [9.006, 8.667, 5.445], [6.737, 9.388, 11.825], [5.557, 8.899, 12.862], [6.05, 4.673, 8.693], [3.185, 4.826, 11.974], [5.438, 9.182, 6.522], [8.047, 7.608, 6.242], [8.058, 1.578, 6.888], [6.443, 2.271, 12.036], [3.446, 7.883, 10.446], [2.16, 9.079, 7.654], [0.265, 2.458, 6.694], [9.608, 6.411, 8.476], [4.755, 3.789, 8.246], [6.49, 3.819, 10.027], [5.924, 9.369, 15.506], [2.541, 0.595, 14.826], [3.973, 8.956, 5.846], [2.854, 2.156, 14.709], [6.451, 1.424, 6.766], [10.412, 7.972, 11.733], [7.642, 2.095, 14.383], [10.213, 9.863, 7.324], [5.452, 3.205, 11.159], [4.103, 2.502, 10.531], [1.187, 9.284, 5.247], [5.492, 6.091, 9.349], [7.753, 1.65, 12.8], [9.506, 5.06, 7.578], [9.221, 6.276, 10.036], [2.646, 6.883, 14.323], [5.422, 9.258, 8.165], [1.712, 4.614, 7.304], [3.032, 2.526, 6.572], [6.487, 8.022, 6.115], [5.645, 2.652, 6.054], [3.901, 6.554, 9.653], [9.346, 2.083, 6.028], [3.34, 6.514, 8.145], [2.411, 8.58, 6.119], [6.914, 4.845, 7.312], [8.859, 6.033, 12.61], [8.411, 7.38, 7.851], [0.618, 9.604, 9.715], [7.735, 8.168, 11.41], [2.825, 1.611, 9.96], [0.404, 7.352, 8.248], [8.251, 6.157, 5.529], [1.647, 2.975, 7.326], [6.047, 0.08, 5.962], [4.889, 8.97, 14.35], [5.942, 1.275, 8.299], [9.076, 7.161, 11.435], [10.173, 9.781, 5.703], [5.261, 0.017, 9.15], [8.738, 3.546, 5.544], [3.68, 0.35, 9.354], [0.667, 8.96, 8.268], [3.162, 5.315, 10.441], [1.201, 0.131, 13.978], [9.232, 2.089, 12.308], [5.51, 4.44, 20.212], [2.104, 4.522, 22.35], [9.102, 4.516, 22.356], [0.353, 0.38, 22.059], [0.358, 7.105, 23.452], [7.184, 8.113, 19.666], [5.711, 9.534, 20.279], [7.356, 5.631, 22.072], [8.879, 2.71, 15.785], [7.356, 0.382, 22.066], [5.607, 5.962, 23.883], [0.337, 3.102, 21.868], [3.854, 1.852, 23.452], [8.98, 7.023, 20.046], [2.103, 0.712, 23.869], [2.182, 4.472, 20.232], [5.601, 3.15, 23.836], [1.987, 9.616, 20.195], [2.113, 8.405, 23.815], [3.872, 8.354, 21.863], [0.349, 1.854, 23.451], [2.572, 7.148, 19.276], [3.863, 7.108, 23.451], [9.341, 10.145, 16.233], [9.108, 8.403, 23.829], [9.141, 9.594, 20.138], [2.109, 5.966, 23.875], [2.096, 3.152, 23.818], [5.608, 9.767, 22.347], [0.19, 8.306, 19.788], [9.104, 0.707, 23.876], [3.857, 0.382, 22.057], [5.613, 8.404, 23.826], [9.12, 5.69, 18.473], [9.148, 0.231, 18.245], [5.607, 4.516, 22.359], [7.582, 6.878, 17.934], [1.925, 0.418, 18.404], [0.53, 4.552, 17.781], [3.967, 5.424, 19.607], [5.599, 0.707, 23.874], [9.7, 7.608, 15.41], [4.112, 7.568, 14.73], [7.352, 1.854, 23.458], [0.123, 1.402, 19.217], [9.104, 9.766, 22.349], [8.657, 4.662, 16.046], [9.111, 5.96, 23.88], [3.862, 3.103, 21.87], [0.077, 7.001, 18.195], [3.86, 5.629, 22.067], [8.835, 6.07, 14.557], [7.603, 0.027, 12.614], [2.201, 2.397, 18.193], [1.938, 0.261, 16.327], [9.095, 3.15, 23.834], [7.35, 3.1, 21.873], [2.106, 9.771, 22.343], [0.368, 9.565, 18.148], [0.354, 5.628, 22.066], [3.93, 8.73, 19.746], [5.237, 7.151, 19.475], [0.606, 9.123, 15.535], [9.367, 4.292, 19.905], [3.77, 10.131, 18.353], [8.464, 1.984, 17.551], [1.868, 6.412, 17.46], [7.459, 9.545, 18.208], [0.352, 8.353, 21.866], [7.36, 7.107, 23.458], [0.655, 3.336, 19.525], [7.362, 8.352, 21.868], [2.042, 3.493, 16.271], [7.133, 6.805, 14.863], [3.777, 10.178, 14.347], [6.406, 2.211, 19.806], [1.957, 8.118, 16.558], [2.146, 5.732, 15.424], [5.386, 0.905, 16.842], [3.424, 5.06, 17.722], [3.066, 6.104, 12.972], [1.598, 8.056, 13.954], [1.77, 8.953, 11.433], [0.848, 2.186, 12.912], [5.374, 5.086, 14.907], [0.217, 2.81, 15.139], [7.709, 8.472, 16.268], [9.58, 1.152, 9.686]]}, "structure_after_r2SCAN": {"cell_angstrom": [10.5, 10.5, 29.0], "elements": "O O O O O O Si Si Si O O O Si O Si Si Si Si O O O O O Si O O O Si O O Si O O O Si O O O Si O O Si O O O O O Si Si O Si O O O O O Si O O Si O Si O Si Si Si O O Si O O O O Hf Hf O Hf Hf O O Hf O O O Hf O O O O O O O Hf O Hf O O O O O Hf Hf O O O Hf Hf Hf O Hf O Hf O O O Hf O Hf O O O O O Hf O O O O O Hf O O Hf O Hf O O O Hf O O Hf Hf O Ho O O Tl O O Tl O O O Ho Ho Tl O Ho Tl", "tags": "1100110000001101000110000111010110110110110000010000101110000101010101111222211212222121212221212122212221121111211212122121111222121111111122121111111111111111", "positions_angstrom": [[4.824, 4.208, 12.164], [2.034, 3.957, 12.309], [2.245, 6.961, 5.904], [9.739, 0.756, 5.117], [1.95, 1.087, 11.13], [6.164, 10.155, 10.464], [4.377, 3.445, 6.685], [8.325, 4.834, 6.466], [2.793, 5.748, 6.832], [3.972, 4.904, 6.053], [1.731, 2.239, 8.755], [9.006, 8.667, 5.445], [6.938, 9.39, 11.688], [5.828, 8.782, 12.703], [6.05, 4.673, 8.693], [3.296, 4.84, 11.914], [5.438, 9.182, 6.522], [8.047, 7.608, 6.242], [8.058, 1.578, 6.888], [6.526, 2.216, 11.966], [3.495, 7.893, 10.416], [2.16, 9.079, 7.654], [0.265, 2.458, 6.694], [9.608, 6.411, 8.476], [4.755, 3.789, 8.246], [6.528, 3.807, 9.995], [6.158, 9.488, 15.285], [2.829, 0.635, 14.449], [3.973, 8.956, 5.846], [3.085, 2.198, 14.302], [6.451, 1.424, 6.766], [10.573, 7.878, 11.689], [7.763, 2.099, 14.292], [10.213, 9.863, 7.324], [5.515, 3.156, 11.119], [4.162, 2.464, 10.489], [1.187, 9.284, 5.247], [5.529, 6.105, 9.323], [7.871, 1.657, 12.71], [9.506, 5.06, 7.578], [9.287, 6.192, 10.019], [2.913, 6.968, 14.14], [5.422, 9.258, 8.165], [1.712, 4.614, 7.304], [3.032, 2.526, 6.572], [6.487, 8.022, 6.115], [5.645, 2.652, 6.054], [3.942, 6.562, 9.629], [9.346, 2.083, 6.028], [3.34, 6.514, 8.145], [2.411, 8.58, 6.119], [6.914, 4.845, 7.312], [8.928, 6.008, 12.519], [8.411, 7.38, 7.851], [0.626, 9.602, 9.717], [7.952, 8.21, 11.234], [2.87, 1.607, 9.909], [0.404, 7.352, 8.248], [8.251, 6.157, 5.529], [1.647, 2.975, 7.326], [6.047, 0.08, 5.962], [5.139, 8.999, 14.149], [5.942, 1.275, 8.299], [9.211, 7.131, 11.364], [10.173, 9.781, 5.703], [5.292, 0.016, 9.14], [8.738, 3.546, 5.544], [3.706, 0.323, 9.34], [0.667, 8.96, 8.268], [3.248, 5.278, 10.372], [1.438, 0.146, 13.699], [9.336, 2.15, 12.233], [5.993, 4.584, 19.792], [2.58, 4.643, 21.931], [9.578, 4.636, 21.937], [0.829, 0.501, 21.639], [0.834, 7.226, 23.032], [7.614, 8.204, 19.288], [6.153, 9.645, 19.872], [7.832, 5.752, 21.652], [9.13, 2.746, 15.571], [7.832, 0.503, 21.646], [6.083, 6.082, 23.463], [0.813, 3.223, 21.448], [4.33, 1.973, 23.032], [9.422, 7.136, 19.678], [2.579, 0.833, 23.449], [2.633, 4.588, 19.819], [6.077, 3.271, 23.416], [2.431, 9.745, 19.778], [2.589, 8.526, 23.395], [4.348, 8.475, 21.444], [0.825, 1.974, 23.031], [2.999, 7.262, 18.929], [4.338, 7.228, 23.031], [9.661, 10.361, 15.902], [9.584, 8.523, 23.409], [9.63, 9.715, 19.755], [2.584, 6.086, 23.455], [2.572, 3.273, 23.398], [6.084, 9.888, 21.927], [0.638, 8.389, 19.386], [9.58, 0.828, 23.457], [4.333, 0.503, 21.637], [6.088, 8.524, 23.407], [9.52, 5.775, 18.111], [9.553, 0.347, 17.926], [6.083, 4.637, 21.94], [8.015, 7.018, 17.572], [2.353, 0.521, 18.021], [0.937, 4.624, 17.432], [4.433, 5.548, 19.218], [6.075, 0.828, 23.455], [9.97, 7.757, 15.168], [4.376, 7.618, 14.594], [7.828, 1.974, 23.039], [0.562, 1.504, 18.831], [9.579, 9.887, 21.93], [8.972, 4.718, 15.878], [9.587, 6.081, 23.461], [4.338, 3.224, 21.45], [0.487, 7.068, 17.834], [4.336, 5.75, 21.647], [9.088, 6.167, 14.433], [7.789, 0.028, 12.505], [2.632, 2.492, 17.794], [2.326, 0.317, 15.978], [9.571, 3.271, 23.415], [7.826, 3.221, 21.454], [2.582, 9.892, 21.924], [0.774, 9.645, 17.704], [0.83, 5.749, 21.646], [4.377, 8.854, 19.328], [5.676, 7.274, 19.057], [0.913, 9.212, 15.327], [9.819, 4.412, 19.563], [4.202, 10.258, 17.94], [8.78, 2.116, 17.364], [2.276, 6.445, 17.156], [7.88, 9.664, 17.883], [0.828, 8.474, 21.446], [7.836, 7.228, 23.038], [1.092, 3.437, 19.161], [7.838, 8.472, 21.449], [2.345, 3.548, 15.891], [7.403, 6.917, 14.739], [4.045, 10.206, 13.956], [6.694, 2.268, 19.448], [2.322, 8.131, 16.22], [2.401, 5.75, 15.15], [5.69, 1.143, 16.404], [3.891, 5.155, 17.346], [3.354, 6.184, 12.81], [1.874, 8.126, 13.718], [1.862, 8.983, 11.404], [0.963, 2.227, 12.755], [5.645, 5.201, 14.812], [0.472, 2.804, 14.953], [8.017, 8.671, 15.953], [9.589, 1.122, 9.632]]}, "notes_on_the_results": {"known_limit": "Where our DFT code holds a lanthanide's 4f shell in the core, it uses pslibrary's PAW files with an added f projector. That projector was set by agreement with VASP, so a repeat in VASP isn't wholly independent. "}, "run_times": ["melt and quench of 2 cells with the learned potential PET-MAD, 64 runs (160 atoms): 2,707 to 10,926 s each on 4 vCPUs (AMD EPYC, Intel Xeon).", "r²SCAN relaxation in our DFT code, 126 runs (160 atoms): 123 to 1,698 s each on 16 vCPUs (AMD EPYC, Intel Xeon).", "HSE06 single point in our DFT code, 4 runs (160 atoms): 469 to 783 s each on 16 vCPUs (AMD EPYC, Intel Xeon)."]}